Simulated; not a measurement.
{"formula": "Sr6Sb2AsSe", "space_group": "P2_1/c", "property": "electric field gradients and quadrupole couplings", "method": {"name": "r²SCAN+rVV10", "program": "dft", "known_error": "In our tests on 74 crystals, none a known magnet or with a U, 83 quadrupole couplings lay typically 10% from the measured ones, but small ones can be far off, and in four salts with nearly degenerate d orbitals Fe's Mössbauer splittings were mostly 1.6 to 3 times too large."}, "notes": ["The gradients are for atoms at rest. Vzz is the tensor's principal value of largest size. A coupling is the size of eQVzz/h, for the isotope's tabulated quadrupole moment Q (Stone, IAEA, INDC(NDS)-0833, 2021). A site's number counts its element's sites in the structure's order.", "Spin–orbit coupling is left out, which can move the gradients at and beside Sb. In our tests it moved some heavy elements' by next to nothing, and Bi's in Bi₂Se₃ by over half.", "The gradients are those of the magnetic state, whose order, uneven filling of the orbitals or slight distortion can give a site a gradient or an asymmetry that the structure's symmetry forbids. Where it makes a site's atoms differ, the largest is given. An NQR line leaves out the hyperfine field of that order, which would split it."], "caution": "Some of these results are doubtful; see the notes after them.", "structure": {"cell": {"a": 7.658, "b": 8.63, "c": 13.465, "beta": 124.36}, "sites": [["Sr", "4e", 0.108, 0.0544, 0.248], ["Sr", "4e", 0.2408, 0.6924, 0.066], ["Sr", "4e", 0.3883, 0.184, 0.0669], ["Sb", "4e", 0.2895, 0.0967, 0.748], ["As", "2a", 0, 0, 0], ["Se", "2d", 0.5, 0, 0.5]], "relaxed_in": "r²SCAN+rVV10", "starting_structure": "a calculated one from the Alexandria database"}, "values": {"sites": {"Sr1": {"Vzz_1e21_V_per_m2": 5.97, "asymmetry": 0.29, "isotope": "87Sr", "quadrupole_coupling_size_MHz": 44.0, "highest_NQR_line_MHz": 7.29}, "Sr2": {"Vzz_1e21_V_per_m2": -7.53, "asymmetry": 0.18, "isotope": "87Sr", "quadrupole_coupling_size_MHz": 55.5, "highest_NQR_line_MHz": 9.23}, "Sr3": {"Vzz_1e21_V_per_m2": -5.69, "asymmetry": 0.44, "isotope": "87Sr", "quadrupole_coupling_size_MHz": 41.9, "highest_NQR_line_MHz": 6.88}, "Sb": {"Vzz_1e21_V_per_m2": -6.87, "asymmetry": 0.78, "isotope": "121Sb", "quadrupole_coupling_size_MHz": 90.3, "highest_NQR_line_MHz": 24.8}, "As": {"Vzz_1e21_V_per_m2": -5.62, "asymmetry": 0.98, "isotope": "75As", "quadrupole_coupling_size_MHz": 42.2, "highest_NQR_line_MHz": 24.3}, "Se": {"Vzz_1e21_V_per_m2": -4.76, "asymmetry": 0.8}}}, "ground_state": {"method": "r²SCAN+rVV10", "program": "dft", "energy_above_hull_meV_per_atom": 112, "magnetic_order": "ferromagnetic", "kind_of_order_is_decided_in_this_method": false}, "notes_on_the_results": {"notes": ["By Löwdin's projections, As's p orbital along the axis of Vzz holds 1.39 electrons, and the two across it 1.36 each on average. These counts move charge from anions to cations, so they compare only between sites with like neighbours, and to about 0.03 electron. In our tests an imbalance of under 0.2 electron followed the gradient poorly.", "At Sr1, Sr2, Sr3, Sb and Se, a coarser mesh of k-points may change the gradient by up to a quarter, or by 0.04 × 10²¹ V/m² where it is small.", "Where the asymmetry is near 1, Vzz's sign and axis say little.", "The remaining notes are on the crystal's structure and ground state.", "DFT often gives a metal weak moments that the real one lacks, so this one's may not be real."]}, "run_times": {"this_property": ["r²SCAN+rVV10 single point with electric field gradients, 2 runs (20 atoms, spin-polarised): 1.9 min (126 k-points) and 6.8 min (280 k-points) on 16 vCPUs (Intel Xeon).", "r²SCAN+rVV10 single point (20 atoms, 126 k-points, spin-polarised): 3.8 min on 16 vCPUs (Intel Xeon).", "Together these used 3.3 vCPU-hours."]}}